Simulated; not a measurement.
{"formula": "Ca5Al2P6", "space_group": "Pbam", "property": "electric field gradients and quadrupole couplings", "method": {"name": "r²SCAN", "program": "dft", "known_error": "In our tests on 74 crystals, 83 quadrupole couplings of various elements lay typically 10% from the measured ones, and within 25% four times in five, though small ones can be far off."}, "notes": ["The gradients are for atoms at rest. Vzz is the tensor's principal value of largest size. A coupling is the size of eQVzz/h, for the isotope's tabulated quadrupole moment Q (Stone, IAEA, INDC(NDS)-0833, 2021). A site's number counts its element's sites in the structure's order."], "values": {"sites": {"Ca1": {"Vzz_1e21_V_per_m2": 1.02, "asymmetry": 0.58, "isotope": "43Ca", "quadrupole_coupling_size_MHz": 1.0, "highest_NQR_line_MHz": 0.207}, "Ca2": {"Vzz_1e21_V_per_m2": -1.03, "asymmetry": 0.61, "isotope": "43Ca", "quadrupole_coupling_size_MHz": 1.02, "highest_NQR_line_MHz": 0.209}, "Ca3": {"Vzz_1e21_V_per_m2": 1.95, "asymmetry": 0.29, "isotope": "43Ca", "quadrupole_coupling_size_MHz": 1.92, "highest_NQR_line_MHz": 0.409}, "Al": {"Vzz_1e21_V_per_m2": 2.48, "asymmetry": 0.1, "Vzz_axis": "towards a neighbouring P", "isotope": "27Al", "quadrupole_coupling_size_MHz": 8.8, "highest_NQR_line_MHz": 2.63}, "P1": {"Vzz_1e21_V_per_m2": -4.8, "asymmetry": 0.59}, "P2": {"Vzz_1e21_V_per_m2": 11.4, "asymmetry": 0.46}, "P3": {"Vzz_1e21_V_per_m2": 3.35, "asymmetry": 0.56}}}, "structure": {"cell": {"a": 11.111, "b": 12.765, "c": 4.026}, "sites": [["Ca", "2a", 0, 0, 0], ["Ca", "4g", 0.0891, 0.2536, 0], ["Ca", "4g", 0.1782, 0.5101, 0], ["Al", "4h", 0.1707, 0.7115, 0.5], ["P", "4g", 0.1592, 0.8134, 0], ["P", "4h", 0.0139, 0.4121, 0.5], ["P", "4h", 0.1594, 0.1008, 0.5]], "relaxed_in": "r²SCAN", "starting_structure": "a calculated one from the Alexandria database"}, "ground_state": {"method": "r²SCAN", "program": "dft", "energy_above_hull_meV_per_atom": 12, "magnetic_order": "none"}, "notes_on_the_results": {"notes": ["Among the atoms of Al, Vzz lies along 2 different directions.", "By Löwdin's projections, Al's p orbital along the axis of Vzz holds 0.60 electrons, and the two across it 0.65 each on average. These counts move charge from anions to cations, so they compare only between sites with like neighbours, and to about 0.03 electron. In our tests an imbalance of under 0.2 electron followed the gradient poorly.", "The remaining notes are on the crystal's structure and ground state.", "At its size, the gap in r²SCAN is typically 20 to 40% too narrow, by our tests, and can be under half the real one."]}, "run_times": {"this_property": ["r²SCAN single point with electric field gradients (26 atoms, 84 k-points): 9 s on 16 vCPUs (AMD EPYC).", "r²SCAN single point (26 atoms, 84 k-points): 19 s on 16 vCPUs (AMD EPYC).", "Together these used 7.5 vCPU-minutes."]}}